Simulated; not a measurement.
{"formula": "C13H14N2O3", "space_group": "P-1", "property": "relaxed structure and formation energy", "method": {"name": "r²SCAN+rVV10", "program": "dft", "known_error": "On molecular and organic crystals with hydrogen in our tests, none with a Hubbard U, it put 14 formation energies 0.1 eV per atom below their measured enthalpies, and made volumes 5% too small, on average. Its competing phases and elements may have used any of our builds. Put on one zero, their energies agreed within 0.13 meV per atom in nine of ten, but about one magnetic run in fifty ended in another state."}, "notes": ["The hull is built from a list of measured and predicted phases of these elements, in the same method. Most of those were relaxed by a learned potential and then loosely by DFT, which in a few left the potential's cell as it was.", "The formation energy leaves out zero-point energy, which matters with so much hydrogen, and in our tests those of compounds rich in N–H bonds lay 0.06 to 0.19 eV per atom below their measured enthalpies.", "The cohesive energy is relative to free atoms, and not to free molecules.", "An organic compound can lie far above the hull and still keep, since its bonds change only over high barriers.", "The groups are judged by their atoms' distances, and leave out bonds to metals.", "A label such as C1 counts that element's sites, in the structure's order.", "The formation energy is relative to graphite, H₂ molecules, O₂ molecules and N₂ molecules.", "Our list of phases has no other structure of this formula, so none was compared.", "In a crystal of molecules, the gap in r²SCAN+rVV10 was typically 35 to 45% narrower than by G₀W₀ in our tests."], "structure": {"cell": {"a": 4.199, "b": 10.472, "c": 13.524, "alpha": 75.1, "beta": 88.41, "gamma": 86.87}, "sites": [["C", "2i", 0.0148, 0.2447, 0.3146], ["C", "2i", 0.0256, 0.7639, 0.0953], ["C", "2i", 0.0626, 0.2499, 0.8022], ["C", "2i", 0.0612, 0.6665, 0.5331], ["C", "2i", 0.073, 0.3271, 0.9555], ["C", "2i", 0.0897, 0.3383, 0.372], ["C", "2i", 0.253, 0.9473, 0.6875], ["C", "2i", 0.2551, 0.3498, 0.7514], ["C", "2i", 0.2608, 0.4289, 0.9034], ["C", "2i", 0.2743, 0.8888, 0.9451], ["C", "2i", 0.2946, 0.4397, 0.3329], ["C", "2i", 0.3583, 0.4397, 0.8027], ["C", "2i", 0.4227, 0.0551, 0.6131], ["H", "2i", 0.0252, 0.8181, 0.2378], ["H", "2i", 0.0093, 0.3188, 0.0349], ["H", "2i", 0.0315, 0.9842, 0.7168], ["H", "2i", 0.0528, 0.9017, 0.9024], ["H", "2i", 0.2709, 0.104, 0.5489], ["H", "2i", 0.3342, 0.5093, 0.3779], ["H", "2i", 0.3208, 0.3568, 0.6722], ["H", "2i", 0.3359, 0.5006, 0.9422], ["H", "2i", 0.4023, 0.8972, 0.7521], ["H", "2i", 0.4206, 0.8063, 0.9293], ["H", "2i", 0.3839, 0.3937, 0.2014], ["H", "2i", 0.4054, 0.9789, 0.9228], ["H", "2i", 0.3591, 0.9831, 0.4171], ["H", "2i", 0.4865, 0.1299, 0.6513], ["O", "2i", 0.1144, 0.2503, 0.227], ["O", "2i", 0.1741, 0.8497, 0.634], ["O", "2i", 0.2087, 0.8666, 0.0519], ["N", "2i", 0.1902, 0.6683, 0.4557], ["N", "2i", 0.4412, 0.458, 0.2428]], "relaxed_in": "r²SCAN+rVV10", "before_relaxation": {"source": "a measured one from the Crystallography Open Database", "space_group": "P-1", "cell": {"a": 4.403, "b": 10.667, "c": 13.823, "alpha": 76.29, "beta": 86.68, "gamma": 89.17}, "sites": [["C", "2i", 0.0149, 0.2446, 0.3134], ["C", "2i", 0.0229, 0.7584, 0.0979], ["C", "2i", 0.0659, 0.2547, 0.8026], ["C", "2i", 0.0668, 0.6648, 0.5373], ["C", "2i", 0.0803, 0.33, 0.9511], ["C", "2i", 0.0819, 0.3395, 0.3681], ["C", "2i", 0.2475, 0.9483, 0.687], ["C", "2i", 0.2608, 0.3521, 0.7529], ["C", "2i", 0.2697, 0.4285, 0.9007], ["C", "2i", 0.2802, 0.8829, 0.9508], ["C", "2i", 0.2836, 0.4393, 0.3294], ["C", "2i", 0.3655, 0.4397, 0.8034], ["C", "2i", 0.4073, 0.0524, 0.6151], ["H", "2i", 0.0069, 0.8031, 0.2314], ["H", "2i", 0.0222, 0.323, 0.0179], ["H", "2i", 0.0645, 0.9813, 0.7148], ["H", "2i", 0.0957, 0.8994, 0.9161], ["H", "2i", 0.2729, 0.0922, 0.5644], ["H", "2i", 0.3167, 0.4976, 0.3681], ["H", "2i", 0.3214, 0.3589, 0.6863], ["H", "2i", 0.3339, 0.4889, 0.9338], ["H", "2i", 0.3767, 0.9115, 0.741], ["H", "2i", 0.3795, 0.8084, 0.9359], ["H", "2i", 0.4031, 0.4013, 0.2084], ["H", "2i", 0.4124, 0.9562, 0.9298], ["H", "2i", 0.4189, 0.9821, 0.415], ["H", "2i", 0.4729, 0.1155, 0.6486], ["O", "2i", 0.1138, 0.2491, 0.2283], ["O", "2i", 0.1688, 0.8498, 0.6347], ["O", "2i", 0.2104, 0.86, 0.0553], ["N", "2i", 0.1885, 0.6655, 0.4615], ["N", "2i", 0.4318, 0.4578, 0.2421]]}}, "values": {"formation_energy_eV_per_atom": -0.195, "energy_above_hull_meV_per_atom": 220, "cohesive_energy_eV_per_atom": 4.92, "band_gap_eV": 2.42, "gap_is_direct": true, "least_direct_gap_eV": 2.42, "density_g_per_cm3": 1.43, "volume_Å3_per_atom": 8.97, "magnetic_order": "none", "covalent_groups_of_non_metals_per_formula_unit": {"C13H14N2O3": 1}, "dimensions_of_bonding": 0, "is_polar": false, "nearest_neighbours_Å": {"H–N": 1.02, "C–H": 1.08, "C–N": 1.16, "C–O": 1.23, "C–C": 1.38}, "neighbours": {"C1": "2 O at 1.23 and 1.34 Å and 1 C at 1.45 Å", "C2": "1 O at 1.35 Å and 2 C at 1.40 Å", "C3, C5, C8 and C9": "1 H at 1.08 Å and 2 C at 1.38 to 1.40 Å (C–C–C 119 to 121°)", "C4": "1 N at 1.16 Å and 1 C at 1.41 Å (N–C–C 179°)", "C6": "3 C (1 at 1.39, 1 at 1.41 and 1 at 1.45 Å)", "C7": "2 H at 1.09 Å (109° apart), 1 O at 1.45 Å and 1 C at 1.50 Å (O–C–C 108°)", "C10": "3 H at 1.09 Å and 1 O at 1.42 Å", "C11": "1 H at 1.08 Å, 1 N at 1.32 Å and 1 C at 1.39 Å (N–C–C 124°)", "C12": "2 C at 1.39 and 1.40 Å and 1 N at 1.40 Å", "C13": "3 H at 1.09 Å and 1 C at 1.50 Å", "H1, H2, H3, H4, H5, H6, H7, H8, H9, H10, H12, H13 and H14": "1 C at 1.08 to 1.09 Å", "H11": "1 N at 1.02 Å, facing 1 O at 1.88 Å (N–H···O 133°)", "O1": "1 C at 1.23 Å", "O2 and O3": "2 C at 1.34 to 1.45 Å (116 to 117° apart)", "N1": "1 C at 1.16 Å", "N2": "1 H at 1.02 Å and 2 C at 1.32 and 1.40 Å (C–N–C 127°)"}, "lowest_mixture_of_other_formulas": [{"formula": "NH3·H2O", "space_group": "Pbca", "share_of_atoms": 0.438, "formation_energy_eV_per_atom": -0.675}, {"formula": "C", "share_of_atoms": 0.391}, {"formula": "H2O", "space_group": "R-3", "share_of_atoms": 0.094, "formation_energy_eV_per_atom": -1.067, "structure_is_from": "the Materials Project"}, {"formula": "CH4", "space_group": "I-43m", "share_of_atoms": 0.078, "formation_energy_eV_per_atom": -0.258, "structure_is_from": "the Materials Project"}], "energy_above_that_mixture_meV_per_atom": 220}, "measured": ["Measured at an unlisted temperature: a = 4.403 Å, b = 10.667 Å, c = 13.823 Å, α = 76.29°, β = 86.68° and γ = 89.17° (Zhang et al., CrystEngComm, 2011; COD 7206248). The relaxed volume is 8.9% smaller. In the measured cell, the relaxed fractional coordinates put every atom but H within 0.10 Å of its measured place, and every H within 0.28 Å. A measured place of H is often rough, above all where it was found with X-rays, which hardly see H and put it too near the atom that it is bonded to."], "notes_on_the_results": {"notes": ["DFT reaches this structure both by itself and after a learned potential has taken the relaxation's first steps. No distortion of lower symmetry was looked for, except any that an order of spins or orbitals brings, so the crystal may be unstable against one.", "Its volume ends 9% smaller than in the measured structure from which it began. The calculation leaves out thermal and zero-point expansion.", "The strongest bonds, judged by their lengths, form separate C₁₃H₁₄O₃N₂ groups, and the shortest contact between those is H–H at 2.11 Å. Between atoms other than H it is C–C at 3.13 Å.", "No moments survive from a start with parallel spins.", "The band gap is direct, at the zone-boundary point k = (0.5, 0, 0.5). Here k is in the reciprocal axes of the conventional cell."]}, "run_times": {"relaxation_and_ground_state": ["The learned potential PET-MAD, first guess at the structure, which DFT may not use (64 atoms): 28 s on 4 vCPUs (Intel Xeon).", "r²SCAN+rVV10 single point, 2 runs (64 atoms, 20 k-points, spin-polarised): 14 to 18 s each on 16 vCPUs.", "r²SCAN+rVV10 relaxation, 5 runs (64 atoms): from 12 s (12 k-points, 2 steps) to 50 s (20 k-points, 14 steps) on 16 vCPUs, summing to 1.9 min.", "r²SCAN+rVV10 single point with band energies, 3 runs (64 atoms, 20 k-points): from 8 s (bands at 15 k-points) to 49 s (bands at 53 k-points) on 16 vCPUs, summing to 86 s.", "Together these used 64 vCPU-minutes."]}}